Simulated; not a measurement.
{"formula": "Au2GaAl3", "space_group": "P-4m2", "property": "orbital make-up of the electronic states", "method": {"name": "r²SCAN, with Löwdin's projections of the states", "program": "our DFT code", "known_error": "In our tests on 61 crystals, our DFT code and VASP agreed within 0.05 eV on a centre and 1 point on a share nine times in ten, but another choice of orbitals often changes a share by 10 to 60% of itself, and typically moves a centre by 0.1 eV, or by 0.3 for an early metal's d and 0.7 for a metal's p."}, "notes": ["Our DFT code projects the states on free atoms' orbitals, made orthogonal by Löwdin's method, and our own script averages over energy, so counts and shares are approximate.", "A shell's centre is the mean energy of the middle 80% of its filled states, over all its element's atoms, and its marks are the means around their 10% and 90% points. Its count includes its share of the bonds, so a formally empty shell has one too.", "Energies are from the Fermi level, and states are counted down to −12 eV, or −17 for Ga 4s, Ga 4p and Al 3p. A shell may have gaps between its marks, so its centre is a mean and needn't be a level. Weight in a distant band can pull a mark far out, and the centre too.", "Densities of states are of both spins, and are converged to about 5%, except beside narrow peaks and in dips. Those at the Fermi level are averaged over about 0.1 eV, so beside a steep edge they take in its tail.", "The rest of the states lies in shells that aren't named, such as most elements' outer s, or in no orbital, as between the atoms. Most metals' empty p shells aren't projected on, so their neighbours' counts and shares take in part of that weight.", "These states are calculated without spin–orbit coupling, which would split Au 5d."], "values": {"filled_shells": {"Au 5d": {"electrons_per_atom": 9.5, "centre_eV": -6.23, "lower_mark_eV": -7.3, "upper_mark_eV": -5.0}, "Ga 4s": {"electrons_per_atom": 1.2, "centre_eV": -6.77, "lower_mark_eV": -9.9, "upper_mark_eV": -2.0}, "Ga 4p": {"electrons_per_atom": 2.3, "centre_eV": -3.7, "lower_mark_eV": -8.1, "upper_mark_eV": -0.6}, "Al 3p": {"electrons_per_atom": 2.2, "centre_eV": -3.94, "lower_mark_eV": -8.4, "upper_mark_eV": -0.7}}, "states_at_the_fermi_level_per_eV_per_atom": 0.28, "mean_states_per_eV_per_atom_in_ranges_from_the_fermi_level": {"−1.5 to 0 eV": 0.33, "−0.3 to 0 eV": 0.3, "0 to 0.3 eV": 0.29, "0 to 1.5 eV": 0.2}, "shares_at_the_fermi_level_percent": {"Al 3p": 53, "Ga 4p": 21, "Au 5d": 6, "Ga 4s": 2, "the rest": 18}, "states_at_the_fermi_level_per_eV_per_atom_of_its_element": {"Au 5d": 0.054, "Ga 4s": 0.039, "Ga 4p": 0.35, "Al 3p": 0.3}}, "structure": {"cell": {"a": 4.258, "c": 6.007}, "sites": [["Au", "2g", 0, 0.5, 0.2547], ["Ga", "1a", 0, 0, 0], ["Al", "1b", 0.5, 0.5, 0], ["Al", "1c", 0.5, 0.5, 0.5], ["Al", "1d", 0, 0, 0.5]], "relaxed_in": "r²SCAN", "starting_structure": "a calculated one from the Open Quantum Materials Database"}, "ground_state": {"method": "r²SCAN", "program": "our DFT code", "energy_above_hull_meV_per_atom": 5, "magnetic_order": "none"}, "notes_on_the_results": {"notes": ["Within 1.5 eV of the Fermi level the density of states, per eV and atom and averaged over about 0.1 eV, is highest (0.37) at −1.15 eV. Within 1.5 eV of the Fermi level it is lowest (0.15) at +1.15 eV."]}, "run_times": {"this_property": ["Our DFT code, r²SCAN single point with density of states (6 atoms, 384 k-points, 2,816-point k-mesh for the density of states): 46 s on 4 vCPUs (AMD EPYC)."]}}